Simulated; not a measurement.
{"film": "Ru", "face": "Ru(0001)", "precursor": "Ru(cod)(CO)3", "co_reactants": ["O2", "CH3OH"], "abbreviations": {"cod": "1,5-cyclooctadiene, C8H12"}, "about": "A calculated cycle of thermal atomic layer deposition (ALD), in growth on one face of the film itself, so it says nothing of nucleation on another material. Its values are calculated, and use a measurement only where they say so. The precursor and the process may never have been tried, and volatility wasn't calculated. * marks an adsorbed species, (g) a gas and (s) a solid. Formulas show which atoms are joined, and no multiple bonds.", "caveat": "In rev-vdW-DF2's tests of this slab with Cl, CO and an adatom, a finer k-mesh than the energies' moved an energy of adsorption by up to 0.01 eV (0.5%), a wider cell (where the site was the same) by 0.01 eV (0.6%), and more held layers by 0.07 eV (3.3%), where the percentages are of those energies' mean size.", "series": ["Thermal ALD on Ru(0001) with O2 and then CH3OH, in which the metal's precursor changes", "Thermal ALD on Ru(0001) from Ru(cod)(CO)3, in which the co-reactant changes", "Thermal ALD from Ru(cod)(CO)3 and O2 and then CH3OH, in which the film or its face changes"], "conditions": "Ru(cod)(CO)3 at 10 Pa for 2 s, then O2 at 100 Pa for 10 s, then CH3OH at 100 Pa for 10 s, each followed by 5 s in vacuum.", "method": {"slab": "The slab was cut from the crystal at rev-vdW-DF2's lattice (a = 2.711, c = 4.276 Å), and is 6.4 Å thick, with its lowest 50% of atoms held.", "dft": "Plane-wave PAW DFT in our DFT code. Each adsorbed fragment and each step was calculated alone on a slab about 11 to 14 Å wide. Learned potentials proposed poses and paths, and rev-vdW-DF2 gave the structures and the adsorbates' harmonic vibrations. r²SCAN+rVV10, optB88-vdW and RPBE are single points on those. optB88-vdW is close kin to rev-vdW-DF2, so their agreement shows little. RPBE has no dispersion, and can leave a molecule unbound on those structures, which acts as a false barrier to its landing, so its kinetics means little for bulky precursors.", "network": "The steps were listed by rule: the loss of each ligand, the scissions of small fragments, chosen transfers of H and of ligands, and the ways to volatile products. A step outside that list may be faster. A metal complex or silane that any of our cycles doses is taken only in the pose in which it lands, even where a step makes it on the face. Some have a form that is lower by 0.2 to about 2 eV, so such a step can be far too slow. A larger ligand breaks down only by the one or two routes that a rough search with the learned potential PET-MAD found easiest, and takes H in one order. That choice matters: for one Ru precursor, adding other cycles' carbon fragments cut the growth 7 to 600 times, and the precursor's own deposition thousands of times.", "rates": "Harmonic transition-state theory, on the adsorbates' own modes less a saddle's lowest, with those under 50 cm⁻¹ raised to that, and ideal gases with their full entropy. There's no tunnelling, and equivalent paths count once. Diffusion and a molecule's landing in its adsorbed state are assumed to have no barrier. An atom joins or leaves a solid, with no barrier, as a bare adatom. On a flat face a lone one usually lies well above the solid, so the last ligand may leave more easily at a real step or island. A metal atom can also do so with one of the face's O, as at a kink, and in a further run with one halogen. Either can give etching, which may or may not be real. Where DFT's layers of a compound film's own elements, or of Al or Zn, gather into islands, atoms also pass straight between those and the solids, which can speed etching as well as growth, though a step's values are a lone adatom's. Other atoms first have to leave theirs.", "simulation": "Our own mean-field rate equations, with 15 sites a nm² and nothing fitted to measurements, ran from the clean face for up to 100 cycles. Residues can go on building up for thousands, so even a growth that isn't marked as still changing may later fall, or stop. By-products never return, one with a metal, Si or B but no C or H leaves no faster than its vapour pressure in that functional allows (where it isn't also a reactant, and the calculated solids and 100 Pa of O2 can make it up; RPBE's is often many powers of ten above the others', and can give false etching), and the face keeps its structure. In a cycle, residues stay on top and block the face, and a solid that their chemical potentials favour is only noted. The precursor was also run by itself, on the steps that all its cycles on this face share, and once more with its metal's carbides, nitrides, oxides and phosphides free to grow and one atomic layer of the film within reach. Any carbon of its own can also become graphite, with no barrier, in a third such run, and in no other. In those three its own O, and its N except on a nitride, are crowded as its other fragments are. No other solid has a surface of its own, so the model can miss the growth of an oxide that ends a real window. The cycles ended sooner only where they repeated exactly, or were very slow to integrate. Any others are marked as still changing if their deposit varied by over 5% plus 0.005 atoms a nm² in the last 30, unless they swing. A swing's mean can depend on the time steps. Bare foreign adatoms that are under 1e-20 a site name no solid, unless the face also holds islands of them, or bare carbon chains.", "crowding": "A fragment's binding weakens as in DFT's layers of it, or of one with the same two or more atoms other than H, and steeply beyond the densest, which a small cell can make too sharp for a large ligand. Any other, and NH3, is raised by the layer's spreading pressure times its van der Waals footprint, and if it's volatile by at most its binding. Any attraction in DFT's layers is left out, unless single atoms gather into islands. A gas with a calculated vapour pressure counts as volatile above 1e-4 Pa, a sharp switch that can itself start or stop the growth. Only this cycle's own layers lend their curves, so another cycle on this face may crowd the same fragment differently. A molecule that may lie on top of the layer takes almost no room, so one that evaporates slowly can pile up past a layer. A metal complex's saddle is raised as its reactants are, and any other by the mean of its two sides. There are no hydrogen bonds between unlike species, so NH3 and H2O are hindered too much. In 5678 of our rev-vdW-DF2 calculations of a fragment or a saddle in a layer of another, made after this rule was chosen, the mean rise was 0.52 eV, and 0.80 eV by this rule, whose mean error was 0.50 eV (77% of the rises' mean size). 40% of those layers were of O, CO, Cl or F, and 75% on pure metals. A full layer can jam, since a step's products need their whole size in it, which can give a false lack of growth. Growth can be very sensitive to those sizes: making one residue 7% smaller cut one cycle's a hundredfold, and giving fragments that differ only in H their own sizes, in place of one, moved some onsets by over 200 K, in several functionals alike. The model also assumes that H crowds only H, that bare metal atoms crowd only each other, that a co-reactant's own O, N, halogen, Si, B, Al or Zn species crowd only each other (but for O beside a halide or oxide precursor), and that all the rest crowd each other. In DFT's layers those groups do crowd each other. The assumption stands in for a real layer's defects and for reactions on top of it, so the groups' amounts can add up to more than a real face holds. One further run has a single group. Where a layer was calculated in two cells, and its lone fragment binds more strongly in the wider one than in the narrower, that gain is left out, as is any smaller repulsion."}, "checks_against_measurements": ["This model missed our pass mark against published processes (70% of each outcome right, and temperatures within 50 K, better than guessing their median and 75% in order). So did an earlier version, whose cases guided its changes. It ran at its own doses, on flat faces, and is fitted to no case, but wasn't built blind to any. Growth counted, self-limited or not, at any temperature that the paper tried, unless one foreign solid stayed favoured. The figures are rev-vdW-DF2's. Its new cases are too few for a pass. Of 6 processes that grew the metal, it grew it in 3, but all of those are just old cases with one more dose. In 6 that grew an oxide or a nitride, it grew no metal, but nothing else either. For 7 precursors, its temperatures of decomposition were a mean 219 K from the published ones (42% of the absolute temperature; +162 K with its sign), or 120 K (23%; +40 K) if their carbon can become graphite, against 85 K for guessing their median. Many of the published ones are only upper bounds, and one is disputed. On the old cases, which are no test of the changes, it grew the metal in 19 of the 24 that did (RPBE in 4, and rev-vdW-DF2 in 2 if every adsorbate crowds every other), and wrongly in 3 of the 11 that didn't. It was off by 78 K (16%; +58 K) in 18 lowest reported temperatures of growth, against 47 K for guessing, and by 267 K (50%; +255 K) in 8 of decomposition, or 126 K (24%; +37 K) with graphite, against 86 K. Temperatures outside 50 to 650 °C count as those ends, and without graphite 9 of the 15 precursors didn't decompose below 650 °C. Most of the processes that grew the metal burn the ligands of Ru, Rh or Ir, and none confirms the model's growth from a chloride, or of a silicide or an aluminide.", "Against the tabulated enthalpies of 26 whole reactions of 12 precursors (halides, carbonyls and RuO₄), for each molecule of precursor, the mean absolute error was 1.57 eV (47% of the mean size) in rev-vdW-DF2, 1.59 (47%) in r²SCAN+rVV10, 1.94 (57%) in optB88-vdW and 1.76 (52%) in RPBE. Every one was too far uphill in every method, so the methods' spread doesn't show this error. VASP repeated three of them in all but RPBE, and was a further 0.05 to 0.36 eV uphill (2% to 13% of the error). In rev-vdW-DF2, 93 differences between them of over 0.3 eV (5.1 on average) were 15% off, and 95% had the right sign. So rev-vdW-DF2 missed our pass mark (0.5 eV and 15%). For 3 that burn two precursors' ligands, the mean absolute error was 5.53 eV (8.9% of the mean size) in rev-vdW-DF2, 4.46 (7.1%) in r²SCAN+rVV10, 5.67 (9.1%) in optB88-vdW and 4.88 (7.8%) in RPBE. So rev-vdW-DF2 missed our pass mark (the same).", "Against 15 barriers of small molecules on Ru, Rh, Ir and NiAl, derived from measurements (three are those of functionals that match molecular beams, one of them RPBE), the mean absolute error was 0.41 eV (46% of the mean size) in rev-vdW-DF2, 0.50 (55%) in r²SCAN+rVV10, 0.35 (39%) in optB88-vdW and 0.16 (18%) in RPBE. On average rev-vdW-DF2 put the 7 from the gas 0.56 eV (77%) too low, the 5 splittings on the surface 0.29 eV (31%) too low and the 3 recombinations 0.28 eV (22%) too high. In rev-vdW-DF2, 29 differences between them of over 0.2 eV (0.87 on average) were 58% off, and 86% had the right sign. So rev-vdW-DF2 missed our pass mark (0.2 eV and 25%, with differences under 50% off and 85% right in sign). RPBE met it. Trends between faces are barely tested. No measured case had a halogen, a precursor or a large ligand, or was on Mo or a silicide.", "Against 9 binding energies of H, O and small molecules on Ru, Rh and Ir, derived from measurements, the mean absolute error was 0.33 eV (29% of the mean size) in rev-vdW-DF2, 0.49 (43%) in r²SCAN+rVV10, 0.33 (29%) in optB88-vdW and 0.29 (25%) in RPBE. In rev-vdW-DF2, all of them were too strong. RPBE's error is mostly that of NH₃ and two alkanes, which it binds too weakly or not at all. In rev-vdW-DF2, 7 differences between them of over 0.2 eV (0.61 on average) were 25% off, and 100% had the right sign. So rev-vdW-DF2 missed our pass mark (0.2 eV and 25%, with differences under 50% off and 85% right in sign). Trends between faces are barely tested. No measured case had a halogen, a precursor or a large ligand, or was on Mo or a compound."], "this_network": {"fragments": 101, "steps": {"with a saddle": 169, "with no saddle on their lowest proposed path": 3, "with an estimated top": 5}, "layers": 11}, "how_steps_are_given": "Each functional's list is the reaction energy and the barrier (electronic, in eV), and log10 of the rate constant per second at 200, 300 and 400 °C. All are for the bare face, and count from reactants that lie apart, so crowding changes them. A rate is the constant times each reactant's coverage, and a landing's is for one site at its dose's pressure. The bonds and the prefactor are rev-vdW-DF2's, and the prefactor goes with the electronic barrier at 300 °C. The lists of fastest steps rank only scissions, chosen transfers and desorption, and not additions or most other reverse steps, which may be faster.", "cycle": {"simulation": "rev-vdW-DF2's at 350 °C", "outcome": "self-limited growth", "its last cycle's balance for each Ru atom, to two figures, without traces but with side reactions, which an endless supply of gas can make huge": "Ru(cod)(CO)3(g) + 330 CH3OH(g) + 15 O2(g) → Ru(s) + 22 CO2(g) + 320 CO(g) + 670 H2(g) + 0.28 H2O(g)", "route": "One closed route along that cycle's net flows, for one unit of Ru. Others run beside it, so its net reaction needn't be the balance. On balance this route takes up no CH3OH.", "net": {"reaction": "Ru(cod)(CO)3(g) + 8 O2(g) → Ru(s) + 8 CO2(g) + 3 CO(g) + 6 H2(g)", "electronic energy, and free energy at 200, 300 and 400 °C with each gas at 1 bar, in eV": {"rev-vdW-DF2": [-28.56, -34.54, -35.55, -36.59], "r²SCAN+rVV10": [-27.59, -33.57, -34.59, -35.62], "optB88-vdW": [-28.83, -34.8, -35.82, -36.85], "RPBE": [-28.91, -34.89, -35.91, -36.94]}, "agreement": "The functionals agree on the sign at 300 °C, where they differ by up to 1.32 eV, or 4% of its mean size.", "by_other_methods": {"about": "Enthalpy at 298 K, partly from measurement. The gases and the solid's free atoms are in each method, in Gaussians, with rev-vdW-DF2's vibrations. The atoms condense by their elements' measured enthalpies of sublimation (CRC Handbook, 2000), and a compound forms from its elements in rev-vdW-DF2. It has no spin–orbit coupling, whose lowering of a heavy atom would put deposition further downhill. No rate or simulation uses it. Against the tabulated enthalpies of 12 reductions of gaseous halides and oxides by H₂, the mean absolute error was 0.46 eV (20% of the mean size) in ωB97M-V, 0.55 (23%) in ωB97M(2) and 0.35 (15%) in CCSD(T). So ωB97M-V missed our pass mark (0.5 eV and 15%). On the 26 reactions by which the slabs' methods were checked, the mean absolute error was 0.72 eV (21% of the mean size) in ωB97M-V, 0.85 (25%) in ωB97M(2) and 0.32 (9.4%) in CCSD(T). On the 3 that burn ligands, the mean absolute error was 1.68 eV (2.7% of the mean size) in ωB97M-V, 1.68 (2.7%) in ωB97M(2) and 0.32 (2.1%) in CCSD(T) (on the 1 that gave a value). No scored case had Rh or Ir.", "enthalpy_at_25_°C_eV": {"CCSD(T)": -31.86, "ωB97M-V": -31.69, "ωB97M(2)": -31.08}}}, "doses": [{"dose": "Ru(cod)(CO)3", "sum": "Ru(cod)(CO)3(g) → Ru(s) + 2 CCHCHC* + 3 CO(g) + 4 H2(g)", "steps": [{"step": "Ru(cod)(CO)3(g) → Ru(cod)(CO)3*", "rev-vdW-DF2": [-4.11, 0.0, 3.7, 3.6, 3.6], "r²SCAN+rVV10": [-4.78, 0.0, 3.7, 3.6, 3.6], "optB88-vdW": [-3.94, 0.0, 3.7, 3.6, 3.6], "RPBE": [-1.34, 0.0, 3.7, 3.6, 3.6]}, {"step": "Ru(cod)(CO)3* → Ru(cod)(CO)2* + CO*", "rev-vdW-DF2": [-0.42, 0.06, 12.4, 12.5, 12.7], "r²SCAN+rVV10": [-0.41, 0.07, 12.2, 12.4, 12.6], "optB88-vdW": [-0.45, 0.0, 13.0, 13.1, 13.1], "RPBE": [-0.8, 0.0, 13.0, 13.1, 13.1], "bonds_at_the_saddle": "Ru–O 2.50 Å", "log10_prefactor": 13.1}, {"step": "Ru(cod)(CO)2* → Ru(cod)(CO)* + CO*", "rev-vdW-DF2": [-0.04, 0.49, 9.0, 9.9, 10.6], "r²SCAN+rVV10": [-0.02, 0.54, 8.5, 9.5, 10.2], "optB88-vdW": [-0.12, 0.34, 10.6, 11.2, 11.7], "RPBE": [-0.46, 0.23, 11.7, 12.2, 12.5], "bonds_at_the_saddle": "Ru–C 2.83 Å", "log10_prefactor": 14.2}, {"step": "Ru(cod)(CO)* → Ru(cod)* + CO*", "rev-vdW-DF2": [0.17, 0.29, 10.3, 10.7, 11.0], "r²SCAN+rVV10": [0.11, 0.22, 11.1, 11.4, 11.6], "optB88-vdW": [0.15, 0.31, 10.2, 10.6, 10.9], "RPBE": [0.15, 0.53, 7.8, 8.7, 9.3], "bonds_at_the_saddle": "Ru–O 2.52 Å", "log10_prefactor": 13.3}, {"step": "Ru(cod)* → Ru(cyclo[CCH2CH2CHCHCH2CH2CH])* + H*", "rev-vdW-DF2": [-0.49, 0.21, 11.7, 11.9, 12.0], "r²SCAN+rVV10": [-0.56, 0.21, 11.7, 11.9, 12.0], "optB88-vdW": [-0.36, 0.32, 10.6, 11.0, 11.2], "RPBE": [-0.09, 0.35, 10.3, 10.7, 11.0], "bonds_at_the_saddle": "C–H 1.53 Å", "log10_prefactor": 13.7}, {"step": "Ru(cyclo[CCH2CH2CHCHCH2CH2CH])* → Ru* + cyclo[CCH2CH2CHCHCH2CH2CH]*", "note": "Its top isn't a converged saddle, but is held where a learned potential's was.", "rev-vdW-DF2": [-0.08, 1.02, 2.7, 4.5, 5.8], "r²SCAN+rVV10": [-0.18, 1.01, 2.8, 4.5, 5.8], "optB88-vdW": [0.08, 1.02, 2.7, 4.5, 5.8], "RPBE": [0.38, 1.38, -1.1, 1.3, 3.1], "log10_prefactor": 13.4}, {"step": "cyclo[CCH2CH2CHCHCH2CH2CH]* → cyclo[CCCH2CH2CHCHCH2CH2]* + H*", "rev-vdW-DF2": [-0.56, 0.07, 13.0, 13.1, 13.1], "r²SCAN+rVV10": [-0.59, 0.08, 13.0, 13.1, 13.1], "optB88-vdW": [-0.55, 0.08, 13.0, 13.1, 13.1], "RPBE": [-0.55, 0.06, 13.0, 13.1, 13.1], "bonds_at_the_saddle": "C–H 1.49 Å", "log10_prefactor": 13.7}, {"step": "cyclo[CCCH2CH2CHCHCH2CH2]* → cyclo[CCCH2CH2CHCHCH2CH]* + H*", "rev-vdW-DF2": [-0.34, 0.29, 11.2, 11.5, 11.8], "r²SCAN+rVV10": [-0.36, 0.3, 11.1, 11.4, 11.7], "optB88-vdW": [-0.2, 0.44, 9.6, 10.2, 10.7], "RPBE": [-0.14, 0.49, 9.1, 9.8, 10.3], "bonds_at_the_saddle": "C–H 1.57 Å", "log10_prefactor": 14.1}, {"step": "cyclo[CCCH2CH2CHCHCH2CH]* → cyclo[CCCH2CH2CCHCH2CH]* + H*", "rev-vdW-DF2": [-0.15, 0.31, 11.0, 11.4, 11.7], "r²SCAN+rVV10": [-0.15, 0.32, 10.8, 11.3, 11.6], "optB88-vdW": [-0.11, 0.34, 10.6, 11.1, 11.4], "RPBE": [-0.08, 0.37, 10.3, 10.9, 11.2], "bonds_at_the_saddle": "C–H 1.64 Å", "log10_prefactor": 14.1}, {"step": "cyclo[CCCH2CH2CCHCH2CH]* → cyclo[CCCH2CH2CCCH2CH]* + H*", "rev-vdW-DF2": [-0.38, 0.26, 11.3, 11.7, 11.9], "r²SCAN+rVV10": [-0.47, 0.22, 11.8, 12.1, 12.3], "optB88-vdW": [-0.32, 0.32, 10.7, 11.2, 11.5], "RPBE": [-0.32, 0.32, 10.8, 11.2, 11.5], "bonds_at_the_saddle": "C–H 1.50 Å", "log10_prefactor": 14.0}, {"step": "cyclo[CCCH2CH2CCCH2CH]* → CCH2CH2CCCH2CHC*", "rev-vdW-DF2": [-0.95, 0.44, 8.4, 9.2, 9.7], "r²SCAN+rVV10": [-1.05, 0.43, 8.5, 9.3, 9.8], "optB88-vdW": [-0.97, 0.46, 8.2, 9.0, 9.6], "RPBE": [-1.09, 0.41, 8.7, 9.4, 9.9], "bonds_at_the_saddle": "C–C 1.92 Å", "log10_prefactor": 13.0}, {"step": "CCH2CH2CCCH2CHC* → CCH2CH2CCCHCHC* + H*", "rev-vdW-DF2": [-0.16, 0.68, 7.8, 8.8, 9.5], "r²SCAN+rVV10": [-0.22, 0.69, 7.8, 8.8, 9.5], "optB88-vdW": [-0.06, 0.84, 6.2, 7.4, 8.4], "RPBE": [-0.02, 0.82, 6.4, 7.6, 8.5], "bonds_at_the_saddle": "C–H 1.55 Å", "log10_prefactor": 14.8}, {"step": "CCH2CH2CCCHCHC* → CCHCH2CCCHCHC* + H*", "rev-vdW-DF2": [-0.14, 0.5, 8.7, 9.5, 10.0], "r²SCAN+rVV10": [-0.2, 0.46, 9.1, 9.8, 10.3], "optB88-vdW": [-0.07, 0.58, 7.8, 8.8, 9.4], "RPBE": [0.02, 0.67, 6.9, 8.0, 8.7], "bonds_at_the_saddle": "C–H 1.56 Å", "log10_prefactor": 13.9}, {"step": "CCHCH2CCCHCHC* → CCH2CHC* + CCHCHC*", "rev-vdW-DF2": [-0.5, 0.86, 4.6, 6.2, 7.2], "r²SCAN+rVV10": [-0.59, 0.9, 4.2, 5.8, 6.9], "optB88-vdW": [-0.45, 0.92, 4.1, 5.7, 6.8], "RPBE": [-0.54, 0.88, 4.4, 6.0, 7.0], "bonds_at_the_saddle": "C–C 1.90 Å", "log10_prefactor": 13.7}, {"step": "CCH2CHC* → CCHCHC* + H*", "rev-vdW-DF2": [-0.41, 0.36, 10.3, 10.8, 11.1], "r²SCAN+rVV10": [-0.47, 0.34, 10.6, 11.0, 11.3], "optB88-vdW": [-0.33, 0.46, 9.3, 9.9, 10.4], "RPBE": [-0.29, 0.48, 9.1, 9.8, 10.3], "bonds_at_the_saddle": "C–H 1.50 Å", "log10_prefactor": 14.0}, {"step": "CO* → CO(g)", "times": "3", "rev-vdW-DF2": [2.03, 2.03, -5.3, -1.7, 0.8], "r²SCAN+rVV10": [2.22, 2.22, -7.3, -3.4, -0.6], "optB88-vdW": [1.99, 1.99, -4.8, -1.3, 1.1], "RPBE": [1.65, 1.65, -1.2, 1.7, 3.7], "log10_prefactor": 16.2}, {"step": "2 H* → H2*, with no saddle by assumption", "times": "4", "note": "Many starts of H2* fell apart as they relaxed on the learned potential PET-MAD, so the simulation lets it split and rejoin with no saddle, beside any path that has one. DFT didn't test that.", "reaction_energy_eV": {"rev-vdW-DF2": 0.71, "r²SCAN+rVV10": 0.77, "optB88-vdW": 0.67, "RPBE": 0.66}}, {"step": "H2* → H2(g)", "times": "4", "rev-vdW-DF2": [0.52, 0.52, 9.1, 9.9, 10.5], "r²SCAN+rVV10": [0.69, 0.69, 7.3, 8.5, 9.3], "optB88-vdW": [0.44, 0.44, 9.9, 10.6, 11.1], "RPBE": [0.28, 0.28, 11.6, 12.0, 12.3], "log10_prefactor": 14.5}, {"step": "Ru* → Ru(s)", "reaction_energy_eV": {"rev-vdW-DF2": -1.34, "r²SCAN+rVV10": -1.37, "optB88-vdW": -1.26, "RPBE": -1.24}}]}, {"dose": "O2", "sum": "2 CCHCHC* + 8 O2(g) → 8 CO2(g) + 2 H2(g)", "steps": [{"step": "CCHCHC* → CHCHC* + C*", "times": "2", "rev-vdW-DF2": [0.28, 1.3, -0.4, 1.9, 3.6], "r²SCAN+rVV10": [0.14, 1.3, -0.4, 2.0, 3.6], "optB88-vdW": [0.3, 1.33, -0.7, 1.7, 3.4], "RPBE": [0.34, 1.35, -1.0, 1.5, 3.2], "bonds_at_the_saddle": "C–C 2.00 Å", "log10_prefactor": 13.4}, {"step": "CHCHC* → CCHC* + H*", "times": "2", "rev-vdW-DF2": [0.09, 0.65, 7.6, 8.6, 9.3], "r²SCAN+rVV10": [0.06, 0.66, 7.5, 8.5, 9.2], "optB88-vdW": [0.17, 0.73, 6.7, 7.9, 8.7], "RPBE": [0.14, 0.7, 7.0, 8.1, 8.9], "bonds_at_the_saddle": "C–H 1.67 Å", "log10_prefactor": 14.3}, {"step": "CCHC* → CHC* + C*", "times": "2", "rev-vdW-DF2": [-0.33, 0.91, 4.3, 5.9, 7.1], "r²SCAN+rVV10": [-0.47, 0.86, 4.7, 6.3, 7.4], "optB88-vdW": [-0.3, 0.95, 3.9, 5.6, 6.8], "RPBE": [-0.27, 0.96, 3.7, 5.5, 6.7], "bonds_at_the_saddle": "C–C 1.90 Å", "log10_prefactor": 13.9}, {"step": "O2(g) → O2*", "times": "8", "rev-vdW-DF2": [-1.0, 0.0, 5.2, 5.1, 5.1], "r²SCAN+rVV10": [-0.82, 0.0, 5.2, 5.1, 5.1], "optB88-vdW": [-1.02, 0.0, 5.2, 5.1, 5.1], "RPBE": [-0.36, 0.0, 5.2, 5.0, 4.7]}, {"step": "CHC* → CH* + C*", "times": "2", "rev-vdW-DF2": [-0.3, 1.04, 2.1, 3.9, 5.3], "r²SCAN+rVV10": [-0.41, 1.07, 1.8, 3.7, 5.1], "optB88-vdW": [-0.32, 1.03, 2.2, 4.0, 5.4], "RPBE": [-0.26, 1.05, 2.0, 3.9, 5.2], "bonds_at_the_saddle": "C–C 2.12 Å", "log10_prefactor": 13.1}, {"step": "O2* → 2 O*, with no saddle by assumption", "times": "8", "note": "Many starts of O2* fell apart as they relaxed on the learned potential PET-MAD, so the simulation lets it split and rejoin with no saddle, beside any path that has one. DFT didn't test that.", "reaction_energy_eV": {"rev-vdW-DF2": -5.12, "r²SCAN+rVV10": -5.59, "optB88-vdW": -5.11, "RPBE": -4.73}}, {"step": "CH* → C* + H*", "times": "2", "rev-vdW-DF2": [0.05, 0.84, 5.2, 6.6, 7.6], "r²SCAN+rVV10": [-0.04, 0.82, 5.4, 6.8, 7.8], "optB88-vdW": [0.11, 0.9, 4.6, 6.1, 7.2], "RPBE": [0.12, 0.9, 4.7, 6.2, 7.2], "bonds_at_the_saddle": "C–H 1.62 Å", "log10_prefactor": 14.1}, {"step": "C* + O* → CO*", "times": "8", "rev-vdW-DF2": [0.25, 2.28, -10.4, -6.1, -3.2], "r²SCAN+rVV10": [0.44, 2.51, -12.7, -8.1, -4.8], "optB88-vdW": [0.18, 2.3, -10.6, -6.3, -3.3], "RPBE": [-0.21, 2.21, -9.6, -5.5, -2.6], "bonds_at_the_saddle": "C–O 1.77 Å", "log10_prefactor": 13.9}, {"step": "CO* + O* → CO2*", "times": "8", "rev-vdW-DF2": [1.39, 1.67, -4.9, -1.8, 0.4], "r²SCAN+rVV10": [1.45, 1.85, -6.7, -3.3, -0.9], "optB88-vdW": [1.46, 1.68, -5.0, -1.9, 0.3], "RPBE": [1.5, 1.68, -4.9, -1.8, 0.3], "bonds_at_the_saddle": "O–C 1.69 Å", "log10_prefactor": 12.9}, {"step": "CO2* → CO2(g)", "times": "8", "rev-vdW-DF2": [0.5, 0.5, 10.9, 11.8, 12.4], "r²SCAN+rVV10": [0.74, 0.74, 8.3, 9.7, 10.6], "optB88-vdW": [0.45, 0.45, 11.4, 12.2, 12.8], "RPBE": [-0.37, 0.0, 13.0, 13.1, 13.1], "log10_prefactor": 16.2}, {"step": "2 H* → H2*, with no saddle by assumption", "times": "2", "values": "as above"}, {"step": "H2* → H2(g)", "times": "2", "values": "as above"}]}]}, "competing_reactions": {"fastest_steps_of_each_reactant_and_ligand": {"Ru(cod)(CO)3*": [{"step": "Ru(cod)(CO)3* → Ru(cod)(CO)2* + CO*", "values": "as above"}, {"step": "Ru(cod)(CO)3* → Ru(cyclo[CCH2CH2CHCHCH2CH2CH])(CO)3* + H*", "rev-vdW-DF2": [-0.36, 0.36, 10.6, 11.0, 11.3], "r²SCAN+rVV10": [-0.44, 0.35, 10.8, 11.1, 11.4], "optB88-vdW": [-0.15, 0.51, 9.0, 9.7, 10.2], "RPBE": [0.13, 0.68, 7.2, 8.2, 8.9], "bonds_at_the_saddle": "C–H 1.52 Å", "log10_prefactor": 14.2}, {"step": "Ru(cod)(CO)3* + O* → Ru(cyclo[CCH2CH2CHCHCH2CH2CH])(CO)3* + OH*", "note": "Its top isn't a converged saddle, but is held where a learned potential's was.", "rev-vdW-DF2": [0.37, 1.99, -5.5, -2.0, 0.5], "r²SCAN+rVV10": [0.36, 2.07, -6.3, -2.7, -0.1], "optB88-vdW": [0.54, 2.03, -5.9, -2.3, 0.2], "RPBE": [0.8, 2.11, -6.8, -3.0, -0.4], "log10_prefactor": 15.5}, {"step": "Ru(cod)(CO)3* → Ru(cod)(CO)3(g)", "rev-vdW-DF2": [4.11, 4.11, -23.3, -15.6, -10.2], "r²SCAN+rVV10": [4.78, 4.78, -30.4, -21.5, -15.3], "optB88-vdW": [3.94, 3.94, -21.4, -14.1, -8.9], "RPBE": [1.34, 1.34, 6.3, 8.8, 10.5], "log10_prefactor": 20.6}], "O2*": [{"step": "O2* → 2 O*", "note": "Its lowest proposed path had no saddle. Any further barrier is the height of a pose on that path over the lowest one.", "rev-vdW-DF2": [-5.12, 0.0, 13.0, 13.1, 13.1], "r²SCAN+rVV10": [-5.59, 0.0, 13.0, 13.1, 13.1], "optB88-vdW": [-5.11, 0.0, 13.0, 13.1, 13.1], "RPBE": [-4.73, 0.0, 13.0, 13.1, 13.1], "log10_prefactor": 13.1}, {"step": "O2* → O2(g)", "rev-vdW-DF2": [1.0, 1.0, 5.8, 7.5, 8.7], "r²SCAN+rVV10": [0.82, 0.82, 7.7, 9.1, 10.1], "optB88-vdW": [1.02, 1.02, 5.5, 7.3, 8.5], "RPBE": [0.36, 0.36, 12.6, 13.1, 13.1], "log10_prefactor": 16.3}], "CH3OH*": [{"step": "CH3OH* → CH3OH(g)", "rev-vdW-DF2": [0.76, 0.76, 8.6, 9.8, 10.7], "r²SCAN+rVV10": [0.92, 0.92, 6.9, 8.5, 9.5], "optB88-vdW": [0.78, 0.78, 8.4, 9.6, 10.5], "RPBE": [0.12, 0.12, 13.0, 13.1, 13.1], "log10_prefactor": 16.5}, {"step": "CH3OH* → CH3O* + H*", "rev-vdW-DF2": [-0.69, 0.74, 7.1, 8.1, 8.8], "r²SCAN+rVV10": [-0.77, 0.8, 6.4, 7.5, 8.3], "optB88-vdW": [-0.65, 0.78, 6.6, 7.7, 8.5], "RPBE": [-0.46, 0.84, 6.0, 7.2, 8.0], "bonds_at_the_saddle": "O–H 1.43 Å", "log10_prefactor": 14.6}, {"step": "CH3OH* → CH2OH* + H*", "rev-vdW-DF2": [-0.25, 0.66, 6.6, 7.5, 8.2], "r²SCAN+rVV10": [-0.35, 0.64, 6.7, 7.6, 8.3], "optB88-vdW": [-0.1, 0.77, 5.3, 6.5, 7.3], "RPBE": [0.07, 0.88, 4.2, 5.5, 6.5], "bonds_at_the_saddle": "C–H 1.50 Å", "log10_prefactor": 13.3}], "cod*": [{"step": "cod* → cyclo[CCH2CH2CHCHCH2CH2CH]* + H*", "rev-vdW-DF2": [-0.43, 0.15, 12.5, 12.6, 12.7], "r²SCAN+rVV10": [-0.47, 0.15, 12.5, 12.6, 12.7], "optB88-vdW": [-0.38, 0.2, 12.0, 12.2, 12.4], "RPBE": [-0.34, 0.22, 11.8, 12.0, 12.2], "bonds_at_the_saddle": "C–H 1.54 Å", "log10_prefactor": 14.0}, {"step": "cod* + O* → cyclo[CCH2CH2CHCHCH2CH2CH]* + OH*", "rev-vdW-DF2": [0.3, 1.26, 1.0, 3.1, 4.7], "r²SCAN+rVV10": [0.33, 1.35, -0.1, 2.3, 4.0], "optB88-vdW": [0.32, 1.28, 0.7, 2.9, 4.5], "RPBE": [0.33, 1.28, 0.7, 2.9, 4.5], "bonds_at_the_saddle": "C–H 1.47 Å, H–O 1.27 Å", "log10_prefactor": 14.2}, {"step": "cod* → cod(g)", "rev-vdW-DF2": [2.36, 2.36, -7.3, -2.7, 0.5], "r²SCAN+rVV10": [2.85, 2.85, -12.5, -7.0, -3.1], "optB88-vdW": [2.04, 2.04, -3.9, 0.2, 3.0], "RPBE": [0.11, 0.11, 13.0, 13.1, 13.1], "log10_prefactor": 18.1}], "CO*": [{"step": "CO* → CO(g)", "values": "as above"}, {"step": "CO* → C* + O*", "rev-vdW-DF2": [-0.25, 2.03, -8.7, -5.1, -2.5], "r²SCAN+rVV10": [-0.44, 2.07, -9.1, -5.4, -2.8], "optB88-vdW": [-0.18, 2.13, -9.8, -5.9, -3.2], "RPBE": [0.21, 2.42, -12.9, -8.5, -5.4], "bonds_at_the_saddle": "C–O 1.77 Å", "log10_prefactor": 12.8}]}, "the_precursor_alone": {"about": "One dose and purge of the precursor on the clean face at 400 °C, in rev-vdW-DF2's simulation.", "gases_given_off_less_taken_up_per_nm2": {"H2(g)": 8.8, "CO(g)": 6.6, "Ru(cod)(CO)3(g)": -2.2}, "left_on_each_nm2": {"CCHCHC*": 4.3, "CCHC*": 0.15}, "one_of_its_routes": "Ru(cod)(CO)3(g) → Ru(s) + 2 CCHCHC* + 3 CO(g) + 4 H2(g)", "steps": [{"step": "Ru(cod)(CO)3(g) → Ru(cod)(CO)3*", "values": "as above"}, {"step": "Ru(cod)(CO)3* → Ru(cod)(CO)2* + CO*", "values": "as above"}, {"step": "Ru(cod)(CO)2* → Ru(cod)(CO)* + CO*", "values": "as above"}, {"step": "Ru(cod)(CO)* → Ru(cod)* + CO*", "values": "as above"}, {"step": "Ru(cod)* → Ru(cyclo[CCH2CH2CHCHCH2CH2CH])* + H*", "values": "as above"}, {"step": "Ru(cyclo[CCH2CH2CHCHCH2CH2CH])* → Ru* + cyclo[CCH2CH2CHCHCH2CH2CH]*", "values": "as above"}, {"step": "cyclo[CCH2CH2CHCHCH2CH2CH]* → cyclo[CCCH2CH2CHCHCH2CH2]* + H*", "values": "as above"}, {"step": "cyclo[CCCH2CH2CHCHCH2CH2]* → cyclo[CCCH2CH2CHCHCH2CH]* + H*", "values": "as above"}, {"step": "cyclo[CCCH2CH2CHCHCH2CH]* → cyclo[CCCH2CH2CCHCH2CH]* + H*", "values": "as above"}, {"step": "cyclo[CCCH2CH2CCHCH2CH]* → cyclo[CCCH2CH2CCCH2CH]* + H*", "values": "as above"}, {"step": "cyclo[CCCH2CH2CCCH2CH]* → CCH2CH2CCCH2CHC*", "values": "as above"}, {"step": "CCH2CH2CCCH2CHC* → CCH2CH2CCCHCHC* + H*", "values": "as above"}, {"step": "CCH2CH2CCCHCHC* → CCHCH2CCCHCHC* + H*", "values": "as above"}, {"step": "CCHCH2CCCHCHC* → CCH2CHC* + CCHCHC*", "values": "as above"}, {"step": "CCH2CHC* → CCHCHC* + H*", "values": "as above"}, {"step": "CO* → CO(g)", "times": "3", "values": "as above"}, {"step": "2 H* → H2*, with no saddle by assumption", "times": "4", "values": "as above"}, {"step": "H2* → H2(g)", "times": "4", "values": "as above"}, {"step": "Ru* → Ru(s)", "values": "as above"}]}, "by_thermodynamics": {"about": "Each reactant's most favourable overall reaction by itself or with the film, whatever its rate, among the calculated solids and this network's gases, by rev-vdW-DF2's free energy at 300 °C.", "Ru(cod)(CO)3": {"reaction": "Ru(cod)(CO)3(g) → Ru(s) + 13/2 C(s) + 3/2 CO2(g) + 3 CH4(g)", "electronic energy, and free energy at 200, 300 and 400 °C with each gas at 1 bar, in eV": {"rev-vdW-DF2": [-4.5, -6.75, -7.18, -7.59], "r²SCAN+rVV10": [-4.63, -6.88, -7.31, -7.72], "optB88-vdW": [-4.47, -6.72, -7.14, -7.55], "RPBE": [-4.09, -6.34, -6.77, -7.18]}, "agreement": "The functionals agree on the sign at 300 °C, where they differ by up to 0.54 eV, or 8% of its mean size."}, "O2": {"reaction": "Ru(s) + O2(g) → RuO2(s)", "electronic energy, and free energy at 200, 300 and 400 °C with each gas at 1 bar, in eV": {"rev-vdW-DF2": [-3.52, -2.56, -2.37, -2.18], "r²SCAN+rVV10": [-3.73, -2.77, -2.58, -2.4], "optB88-vdW": [-3.79, -2.83, -2.64, -2.45], "RPBE": [-2.5, -1.54, -1.35, -1.16]}, "agreement": "The functionals agree on the sign at 300 °C, where they differ by up to 1.29 eV, or 58% of its mean size."}, "CH3OH": {"reaction": "CH3OH(g) → 1/4 CO2(g) + 3/4 CH4(g) + 1/2 H2O(g)", "electronic energy, and free energy at 200, 300 and 400 °C with each gas at 1 bar, in eV": {"rev-vdW-DF2": [-0.68, -0.99, -1.04, -1.09], "r²SCAN+rVV10": [-0.7, -1.01, -1.06, -1.11], "optB88-vdW": [-0.68, -0.99, -1.04, -1.1], "RPBE": [-0.78, -1.09, -1.15, -1.2]}, "agreement": "The functionals agree on the sign at 300 °C, where they differ by up to 0.11 eV, or 10% of its mean size."}}, "decomposition_in_the_gas": {"method": "Single points in Gaussian bases in our DFT code, on PBE0-D3(BJ) structures, for the single steps that a search with the learned potential OrbMol-v2 found likeliest. Saddles have transition-state theory's rates, and bonds that break without one a ceiling, from rejoining at every collision. The rates are for 10 Pa of the vapour in 100 Pa of N2, and are forward ones alone, so less is lost where the products rejoin. Surfaces, chains and routes of several steps aren't counted, and can be far faster. Against 5 measured rates of silanes' and aluminium alkyls' eliminations at high pressure, the rates were off by a mean factor of 18.1 in ωB97M-V, 19.8 in PBE0-D3(BJ) and 86.0 in r²SCAN-D4. As free-energy barriers, in ωB97M-V, 8 differences between them of over 0.2 eV (0.68 on average) were 29% off, and 100% had the right sign. So ωB97M-V missed our pass mark (tenfold, with differences under 50% off and 85% right in sign). No transition metal's rate was checked, nor the slowing at low pressure. These rates aren't in the simulation.", "Ru(cod)(CO)3": {"fastest_at_400_°C": "Ru(cod)(CO)3 → Ru(cod)(CO)2 + CO", "doubts": ["A cyclic diene can pass its hydrogens to the metal and on to another ligand, or lose them as H2, in several steps, which the total lacks."], "log10 of a ceiling on the calculated channels' forward rate per second at 200, 300 and 400 °C": {"ωB97M-V": [3.3, 5.7, 6.6], "PBE0-D3(BJ)": [1.6, 4.5, 6.2], "r²SCAN-D4": [1.6, 4.5, 6.2], "ωB97M(2)": [2.2, 5.0, 6.4], "CCSD(T)": [3.5, 5.8, 6.6]}}, "O2": {"fastest_at_400_°C": "O2 → 2 O", "log10 of a ceiling on the calculated channels' forward rate per second at 200, 300 and 400 °C": {"ωB97M-V": [-48.3, -38.7, -32.0], "PBE0-D3(BJ)": [-49.1, -39.4, -32.5], "r²SCAN-D4": [-51.4, -41.2, -34.1], "ωB97M(2)": [-47.9, -38.4, -31.7], "CCSD(T)": [-45.8, -36.6, -30.2]}}, "CH3OH": {"fastest_at_400_°C": "CH3OH → CH3 + OH", "log10 of a ceiling on the calculated channels' forward rate per second at 200, 300 and 400 °C": {"ωB97M-V": [-27.2, -20.1, -15.0], "PBE0-D3(BJ)": [-26.3, -19.3, -14.4], "r²SCAN-D4": [-24.5, -17.9, -13.2], "ωB97M(2)": [-27.5, -20.3, -15.2], "CCSD(T)": [-26.8, -19.7, -14.8]}}}}, "simulated_growth": {"about": "Simulated every 25 °C. Growth is the metal's atoms a nm² in the last cycle, and counts from 0.15. It's unlimited, as in chemical vapour deposition, if it's over 30 or if a dose of the precursor by itself still deposits over a quarter as much after 200 to 1,900 s of it, on the shared steps, which lack any traps or routes that this cycle's add. That deposit may then still be changing, by tenfold or more. What one reactant deposits otherwise is named at about that share, and etching is a net loss of the metal. Such rates assume an endless supply of gas. Self-limited growth needn't be saturated, since the cycle may clear the residues that stop a reactant by itself. A window is where growth is self-limited, the metal's share of the deposit is within 9 at.% of the film's, the precursor doesn't go on depositing with its residues, and no foreign solid is named. One is named only if it's favoured at the end of every dose (in unlimited growth, of the precursor's), among the elements and the incomplete set of compounds, nearly all binary, that were calculated. The face also has to hold over one atom a nm² of each of its foreign elements, even if only in whole ligands, so a solid may be favoured within a window too. Of several, the one that gains most for each of its atoms is named, though another may be more stable. Where the cycles swing, and no solid passes that test in all of them, one that passes it in over half of them is named. All four functionals put every checked deposition from a halide, a carbonyl or RuO4 too far uphill, by about half of its enthalpy's mean size, so a lack of growth, or etching, may be false even where they agree.", "doubt": "The precursor's carbon has no sink in the model's main runs, so any that stays shuts the face, and limits the growth by assumption. A lack of deposition by the precursor alone, or a window's upper end, is therefore no sign that it's stable. In the other limit, if its carbon can also become graphite with no barrier, which may be too easy, the precursor alone first goes on depositing at 325 °C in rev-vdW-DF2. Only bare C atoms and chains become graphite, so any other fragments can jam the face, and delay that by over 100 K. RuO2 leaves as fast as its vapour pressure in the model allows at 500 °C in RPBE. That rate is an upper bound, and the pressure can be several powers of ten off, so any etching, onset or end of growth there is unsure. At 300 °C in optB88-vdW, where no growth is given, Ru starts to deposit within 200 more cycles, though perhaps not as the pure film. A functional was run so long at one temperature at most, so growth may start late at others too. At 300 °C in r²SCAN+rVV10; 375 to 400 °C in RPBE the cycles don't settle, but swing, and their mean is given. Such swings need the model's uniform layer, and may not be real. Up to 400 °C the film is etched as RuO4 in only some functionals (350 to 400 °C in RPBE), so that may be their error. Whether rev-vdW-DF2 has a window rests on which adsorbates are assumed to crowd each other.", "rev-vdW-DF2": {"outcomes": {"50 to 275 °C": "no growth of Ru, with solid RuO2 favoured", "300 to 650 °C": "self-limited growth"}, "°C": [100, 150, 200, 250, 300, 350, 400], "Ru in a cycle": [0, 0, 0, 0, 2.0, 1.5, 1.4], "Ru from the precursor alone, with no sink for its carbon": [0, 0, 0, 0, 0, 0, 0], "Ru from the precursor alone, if its residues can form solids, and its carbon graphite, with no barrier": [0, 0, 0, 0, 0, 2.2, 2.7], "C left in broken ligands by its first dose": [12, 17, 18, 18, 18, 18, 18], "at_275_°C_where_the_cycles_give_no_growth": {"left_on_each_nm2": {"O*": 16, "CCHCHC*": 4.0, "RuO(cod)*": 0.17}, "most_limiting_step": "CCHCHC* → CHCHC* + C*, in the dose and purge of CH3OH. Its barrier on the bare face is 1.30 eV. Made ten times faster both ways, it raises the growth a few cycles later from 0.0057 to 2.1, the most of 39 tried that pile up no residue. Over the last 20 of 200 more cycles the mean growth is 2.1 with that haste, and 0.0058 without."}}, "r²SCAN+rVV10": {"outcomes": {"50 to 150 °C": "no growth of Ru, with solid RuO2 favoured", "175 °C": "self-limited growth", "200 to 275 °C": "no growth of Ru, with solid RuO2 favoured", "300 °C": "no growth of Ru, with solid C favoured", "325 to 650 °C": "self-limited growth"}, "°C": [100, 150, 200, 250, 300, 350, 400], "Ru in a cycle": [0, 0, 0, 0, 0.019, 1.9, 1.2], "Ru from the precursor alone, with no sink for its carbon": [0.012, 0, 0, 0, 0, 0, 0], "Ru from the precursor alone, if its residues can form solids, and its carbon graphite, with no barrier": [0.012, 0, 0, 0, 0, 2.2, 2.3], "where_the_layer_swings_from_cycle_to_cycle_so_that_the_last_ones'_mean_is_given": "300 °C", "C left in broken ligands by its first dose": [11, 13, 18, 18, 18, 18, 18], "at_150_°C_where_the_cycles_give_no_growth": {"left_on_each_nm2": {"O*": 16, "CCHCHC*": 4.0, "H*": 0.25, "RuO(cod)*": 0.2}}}, "optB88-vdW": {"outcomes": {"50 to 225 °C": "no growth of Ru, with solid RuO2 favoured", "250 to 300 °C": "no growth of Ru, with solid C favoured", "325 to 650 °C": "self-limited growth"}, "°C": [100, 150, 200, 250, 300, 350, 400], "Ru in a cycle": [0, 0, 0, 0, 0, 1.6, 1.4], "Ru from the precursor alone, with no sink for its carbon": [0, 0, 0, 0, 0, 0, 0], "Ru from the precursor alone, if its residues can form solids, and its carbon graphite, with no barrier": [0, 0, 0, 0, 0, 0, 2.2], "C left in broken ligands by its first dose": [15, 20, 20, 19, 18, 18, 18], "at_300_°C_where_the_cycles_give_no_growth": {"left_on_each_nm2": {"O*": 16, "CCHCHC*": 4.3, "CCHCH2CCCHCHC*": 0.094}, "Ru in a cycle, as the mean of the last 20 of 200 more": 0.21}}, "RPBE": {"outcomes": {"50 to 175 °C": "no growth of Ru, with solid RuO2 favoured", "200 to 300 °C": "no growth of Ru, with solid C favoured", "325 to 400 °C": "etching, with solid C favoured", "425 to 450 °C": "self-limited growth", "475 to 650 °C": "etching"}, "°C": [100, 150, 200, 250, 300, 350, 400], "Ru in a cycle": [0, 0, 0, 0, -0.0097, -1.1, -0.57], "Ru from the precursor alone, with no sink for its carbon": [0, 0.017, 0, 0, 0, 0, 0], "Ru from the precursor alone, if its residues can form solids, and its carbon graphite, with no barrier": [0, 0.017, 0, 0, 0, 0, 0], "where_the_layer_swings_from_cycle_to_cycle_so_that_the_last_ones'_mean_is_given": "375 to 400 °C", "C left in broken ligands by its first dose": [14, 19, 19, 19, 19, 19, 18], "at_300_°C_where_the_cycles_give_no_growth": {"left_on_each_nm2": {"O*": 14, "CCHCHC*": 4.0, "CCHCH2CCCHCHC*": 0.28}}}, "rev-vdW-DF2, if every adsorbate crowds every other": {"50 to 150 °C": "no growth of Ru, with solid RuO2 favoured", "175 °C": "no growth of Ru", "200 to 400 °C": "no growth of Ru, with solid C favoured", "425 to 600 °C": "self-limited growth, with solid C favoured", "625 °C": "etching", "650 °C": "self-limited growth"}}, "one_simulated_cycle": {"about": "Cycle 3 of rev-vdW-DF2's simulation at 350 °C, on each nm². Only the largest amounts are given.", "doses": [{"dose": "Ru(cod)(CO)3", "gases_given_off_less_taken_up": {"H2(g)": 5.3, "CO(g)": 4.6, "Ru(cod)(CO)3(g)": -1.5}, "left_after_its_purge": {"CCHCHC*": 4.2, "O*": 3.9, "CCHCHCC*": 0.13, "CCHC*": 0.089}}, {"dose": "O2", "gases_given_off_less_taken_up": {"O2(g)": -24, "CO2(g)": 18, "H2(g)": 4.0, "H2O(g)": 0.35}, "left_after_its_purge": {"O*": 16}}, {"dose": "CH3OH", "gases_given_off_less_taken_up": {"H2(g)": 1000, "CH3OH(g)": -510, "CO(g)": 490, "CO2(g)": 17, "H2O(g)": 0.083, "HCHO(g)": 0.058}, "left_after_its_purge": {"O*": 3.9, "C*": 3.6, "CCHCHC*": 0.28, "CCHC*": 0.12}}]}, "simulated_window_up_to_400_°C": {"rev-vdW-DF2": "300 to 400 °C", "r²SCAN+rVV10": "175 and 325 to 400 °C", "optB88-vdW": "325 to 400 °C", "RPBE": "none", "agreement": "The functionals disagree on whether there is one.", "rev-vdW-DF2, if every adsorbate crowds every other": "none", "what the precursor's own deposition leaves of each window if its carbon can also become graphite with no barrier": {"rev-vdW-DF2": "300 °C", "r²SCAN+rVV10": "175 and 325 °C", "optB88-vdW": "325 to 375 °C"}, "caveat": "Within rev-vdW-DF2's window, a long dose of the precursor by itself favours solid C. It might go on decomposing on that solid, which the model can't show, so a real window may end far lower.", "solids_within_a_cycle": "At 350 °C rev-vdW-DF2 favours solid C after Ru(cod)(CO)3, by 0.89 eV an atom; and RuO2 after O2, by 0.64 eV an atom; and C after CH3OH, by 0.35 eV an atom. The model keeps such atoms on top, for another dose to remove, so a real film may be less pure, or that solid."}}